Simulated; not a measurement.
{"formula": "CsBi2", "space_group": "Fd-3m", "property": "relaxed structure and ground state", "method": {"name": "PBE+D3", "program": "dft", "in_general": "The crystal is relaxed with density functional theory in a plane-wave PAW code, using PBE+D3, with spin. That is PBE, a GGA functional, with the D3(BJ) correction for dispersion forces. DFT starts from a learned potential's guess (PET-MAD or PET-OMat) where that lies near the starting structure, and from the starting structure too where the guess goes far. A few collinear magnetic orders are tried wherever a moment survives, and the relaxation keeps the starting symmetry unless such an order lowers it. All this is at 0 K, for perfectly ordered crystals, without zero-point energy, spin–orbit coupling or a Hubbard U."}, "values": {"volume_Å3_per_atom": 37.77, "density_g_per_cm3": 8.07, "formation_energy_eV_per_atom": -0.328, "band_gap_eV": 0.0, "magnetic_order": "none"}, "structure": {"origin_choice": 2, "cell": {"a": 9.678}, "sites": [["Cs", "8a", 0.125, 0.125, 0.125], ["Bi", "16d", 0.5, 0.5, 0.5]], "relaxed_in": "PBE+D3", "starting_structure": "a calculated one from the Materials Project", "before_relaxation": {"space_group": "Fd-3m", "origin_choice": 2, "cell": {"a": 9.759}, "sites": [["Cs", "8a", 0.125, 0.125, 0.125], ["Bi", "16d", 0.5, 0.5, 0.5]]}}, "notes_on_the_results": {"notes": ["Relaxed CsBi₂: space group Fd-3m, 6 atoms in the primitive cell, 37.77 Å³ per atom, 8.07 g/cm³", "Neighbours: Cs has 12 Bi at 4.01 Å and 4 Cs at 4.19 Å. Bi has 6 Bi at 3.42 Å and 6 Cs at 4.01 Å.", "Formation energy: −0.328 eV per atom, from bcc Cs (space group Im-3m) and rhombohedral Bi (space group R-3m).", "Magnetism: no moments. No lower state came from starting with parallel or opposed spins.", "Band gap (PBE+D3): none, so it is a metal. The density of states at the Fermi level, averaged over about 0.1 eV, is 0.46 per eV per atom."]}, "run_times": {"this_calculation": ["PBE+D3 single point, 8 runs: from 3 s (6 atoms, 5×5×5 k-mesh, spin-polarised, light settings) to 11 s (12 atoms, 108 k-points, spin-polarised, light settings) on 4 vCPUs (AMD EPYC), summing to 44 s.", "PBE+D3 relaxation, 2 runs (6 atoms): 6 s (432 k-points, 4 steps) and 7 s (6×6×6 k-mesh, 5 steps) on 4 vCPUs (AMD EPYC).", "PBE+D3 single point with band energies, 2 runs (6 atoms, bands at 45 k-points): 5 s (432 k-points) and 6 s (6×6×6 k-mesh) on 4 vCPUs (AMD EPYC).", "s-dftd3, D3 dispersion energies at several volumes (6 atoms): 2 s on 4 vCPUs (AMD EPYC).", "Together these used 4.7 vCPU-minutes."]}}